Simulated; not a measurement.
{"series": "Selective deposition: a layer of BuSH [butanethiol] on each surface", "what_changes": "the surface", "about": "These values are gathered from the members' own records, and the series may have further members that aren't given here. A pair of members is compared in the methods that have both. The methods disagree on it if two put it in opposite orders, each by more than any stated margin, and it's otherwise too close to tell if one is within that margin. Signs are counted likewise. A percentage is null where the mean size is within the margin. Agreement between methods doesn't show that they're right.", "quantities": [{"quantity": "the energy of adding the first molecule, in eV", "methods_and_checks": [{"for": ["Cu₂O(100) with 5.6 bridging OH per nm² (a model of copper's native oxide)", "GaN(0001), with OH on three in four of the top Ga atoms and H₂O on the rest", "Si(100)-(2×1), with one Cl on each dimer atom", "Si(100)-(2×1), with one NH₂ and one H on each dimer, and every NH₂ on the same side of the row", "Si(100)-(2×1), with one OH and one H on each dimer, and every OH on the same side of the row", "Si₀.₅Ge₀.₅(100), with OH on each dimer's Si and H on its Ge, on alternate sides of the row", "aminated monoclinic HfO₂(001), with 3.8 bridging NH₂ and 3.8 bridging OH per nm²", "amorphous HfO₂ with 6.7 F per nm²", "amorphous HfO₂ with 6.7 OH per nm²", "amorphous InGaZnO₄ with 6.9 OH per nm²", "amorphous MoO₃ with 4.1 OH per nm² (a model of molybdenum's native oxide)", "amorphous SiO₂ with 4.1 OH per nm²", "amorphous Si₂N₂O with 1.7 NH₂, 3.4 OH and 3.4 NH per nm²", "amorphous Si₃N₄ with 4.3 F and 4.3 NH per nm²", "amorphous Si₃N₄ with 4.3 NH₂ and 4.3 NH per nm²", "amorphous Ta₂O₅ with 4.7 OH per nm²", "amorphous TiO₂ with 4.1 OH per nm²", "amorphous WO₃ with 4.1 OH per nm² (a model of tungsten's native oxide)", "bare amorphous HfO₂", "dried amorphous SiO₂, with strained, exposed Si and 1.4 free OH per nm²", "hydroxylated hexagonal La₂O₃(0001), with 10.0 OH per nm²", "hydroxylated monoclinic HfO₂(-111), with 2.3 terminal OH and 2.3 bridging OH per nm²", "hydroxylated monoclinic ZrO₂(-111), with 4.5 bridging OH per nm²", "hydroxylated rutile SnO₂(110), with 4.7 terminal OH and 4.7 bridging OH per nm²", "hydroxylated wurtzite ZnO(0001), with 5.6 bridging OH per nm²", "wurtzite CoO(0001) with 5.7 bridging OH per nm² (a model of cobalt's native oxide)", "α-cristobalite SiO₂(101) with 4.9 NH₂ per nm²"], "about": "Plane-wave PAW DFT on slabs in the DFT code, with no zero-point terms. Learned potentials proposed the packings, r²SCAN+rVV10 relaxed them, and any other method is a single point on those. Each energy is that of its own equation, and the full layer is by our own criterion. A lower packing may exist. This method's transition states missed our check against measurements: r²SCAN+rVV10 put 18 of 19, mostly of small molecules on silicon and metals, lower against the gas than experiments do, and was off by 0.38 eV on average (76% of their mean size, or 3.7 decades in a rate at 250 °C), and rev-vdW-DF2 by 0.30 eV (59%). A second check judged r²SCAN+rVV10's mean errors by pass marks that we fixed beforehand. Its measurements are mostly of small molecules, and its desorptions mostly of weakly bound ones, near 200 K. The 55 free-energy barriers to desorption from metals were 22% off, mostly too high, which passes, but is no better than guessing one value for all (rev-vdW-DF2 was 30% off, mostly too low, and misses). Without Au and Ag r²SCAN+rVV10's error is 32%, which would miss. The 31 on bare oxides and graphite were 18% off, which passes (rev-vdW-DF2 was 29% off, and misses). The 20 prefactors of desorption were 1.5 decades off, mostly too high, which only just passes, but is no better than guessing one value for all. The 16 free-energy barriers to a first reaction on metals were 26% off, mostly too low, which misses (rev-vdW-DF2 was 26% off, mostly too low, and misses). The 14 free-energy barriers to a layer's decomposition on metals were 51% off, mostly too high, which misses, and is no better than guessing one value for all (rev-vdW-DF2 was 50% off, and misses). The worst was four times too high, in a perfect layer that left its fragments no free site, and 3 more layers gave no value. The 10 chances that a precursor reacts at a collision were 4.2 decades off, too high in 8, which misses, and is no better than guessing one value for all (rev-vdW-DF2 was 4.0 decades off, too high in 8, and misses). About half of those references are our estimates from the dose that saturates a face, whereas the calculation is for its best site. The 12 chances that H₂ or CH₄ reacts at a collision with a metal were 1.6 decades off, too high in 12, which passes (rev-vdW-DF2 was 1.0 decades off, too high in 10, and passes). The 43 full layers' densities were 27% off, which misses. On metals the outcome was right for 42 of 43 molecules that react on heating, and 18 of 27 that leave whole, which misses. Another 5 of its slowest cases hadn't ended. No rate was checked for a precursor of Mo, Ru or Hf, on a native oxide, or for any precursor on a layer. These are calculated steps on ideal slabs, and no forecast of whether or where a film grows, even where the methods agree. A rule that we built on such steps called 22 of 50 published cases of selective deposition rightly (44%), where always saying “no selectivity” gets 25."}, {"for": ["Mo(110), with half a layer of O in threefold hollows (2×1)", "Ru(0001), with a full layer of H in fcc hollows", "Ru(0001), with a quarter layer of O in hcp hollows (2×2)", "W(110), with half a layer of O in threefold hollows (2×1)", "a disordered RuO₂ layer on Ru(0001), with 3.8 OH per nm² (a model of ruthenium's native oxide)", "bare C54-TiSi₂(001)", "bare CoSi₂(111), ending in a Si–Co–Si trilayer", "bare Cu(100)", "bare Cu(110)", "bare Cu(111)", "bare Ir(111)", "bare Mo(110)", "bare NiAl(110)", "bare NiSi(010), in the setting Pnma, whose b is the shortest axis", "bare Pt(111)", "bare Rh(111)", "bare Ru(0001)", "bare Ru(10-10)", "bare Ta(110)", "bare TiC(100)", "bare TiN(100)", "bare W(110)", "bare cubic TaN(100), distorted"], "about": "Plane-wave PAW DFT on slabs in the DFT code, with no zero-point terms. Learned potentials proposed the packings, r²SCAN+rVV10 relaxed them, and any other method is a single point on those. Each energy is that of its own equation, and the full layer is by our own criterion. A lower packing may exist. This method's transition states missed our check against measurements: r²SCAN+rVV10 put 18 of 19, mostly of small molecules on silicon and metals, lower against the gas than experiments do, and was off by 0.38 eV on average (76% of their mean size, or 3.7 decades in a rate at 250 °C), and rev-vdW-DF2 by 0.30 eV (59%). A second check judged r²SCAN+rVV10's mean errors by pass marks that we fixed beforehand. Its measurements are mostly of small molecules, and its desorptions mostly of weakly bound ones, near 200 K. The 55 free-energy barriers to desorption from metals were 22% off, mostly too high, which passes, but is no better than guessing one value for all (rev-vdW-DF2 was 30% off, mostly too low, and misses). Without Au and Ag r²SCAN+rVV10's error is 32%, which would miss. The 31 on bare oxides and graphite were 18% off, which passes (rev-vdW-DF2 was 29% off, and misses). The 20 prefactors of desorption were 1.5 decades off, mostly too high, which only just passes, but is no better than guessing one value for all. The 16 free-energy barriers to a first reaction on metals were 26% off, mostly too low, which misses (rev-vdW-DF2 was 26% off, mostly too low, and misses). The 14 free-energy barriers to a layer's decomposition on metals were 51% off, mostly too high, which misses, and is no better than guessing one value for all (rev-vdW-DF2 was 50% off, and misses). The worst was four times too high, in a perfect layer that left its fragments no free site, and 3 more layers gave no value. The 10 chances that a precursor reacts at a collision were 4.2 decades off, too high in 8, which misses, and is no better than guessing one value for all (rev-vdW-DF2 was 4.0 decades off, too high in 8, and misses). About half of those references are our estimates from the dose that saturates a face, whereas the calculation is for its best site. The 12 chances that H₂ or CH₄ reacts at a collision with a metal were 1.6 decades off, too high in 12, which passes (rev-vdW-DF2 was 1.0 decades off, too high in 10, and passes). The 43 full layers' densities were 27% off, which misses. On metals the outcome was right for 42 of 43 molecules that react on heating, and 18 of 27 that leave whole, which misses. Another 5 of its slowest cases hadn't ended. No rate was checked for a precursor of Mo, Ru or Hf, on a native oxide, or for any precursor on a layer. The agreement is also counted without RPBE, for lack of a dispersion term. These are calculated steps on ideal slabs, and no forecast of whether or where a film grows, even where the methods agree. A rule that we built on such steps called 22 of 50 published cases of selective deposition rightly (44%), where always saying “no selectivity” gets 25."}, {"for": ["bare Co(0001)"], "about": "Plane-wave PAW DFT on slabs in the DFT code, with no zero-point terms. Learned potentials proposed the packings, r²SCAN+rVV10 relaxed them, and any other method is a single point on those. Each energy is that of its own equation, and the full layer is by our own criterion. A lower packing may exist. This method's transition states missed our check against measurements: r²SCAN+rVV10 put 18 of 19, mostly of small molecules on silicon and metals, lower against the gas than experiments do, and was off by 0.38 eV on average (76% of their mean size, or 3.7 decades in a rate at 250 °C), and rev-vdW-DF2 by 0.30 eV (59%). A second check judged r²SCAN+rVV10's mean errors by pass marks that we fixed beforehand. Its measurements are mostly of small molecules, and its desorptions mostly of weakly bound ones, near 200 K. The 55 free-energy barriers to desorption from metals were 22% off, mostly too high, which passes, but is no better than guessing one value for all (rev-vdW-DF2 was 30% off, mostly too low, and misses). Without Au and Ag r²SCAN+rVV10's error is 32%, which would miss. The 31 on bare oxides and graphite were 18% off, which passes (rev-vdW-DF2 was 29% off, and misses). The 20 prefactors of desorption were 1.5 decades off, mostly too high, which only just passes, but is no better than guessing one value for all. The 16 free-energy barriers to a first reaction on metals were 26% off, mostly too low, which misses (rev-vdW-DF2 was 26% off, mostly too low, and misses). The 14 free-energy barriers to a layer's decomposition on metals were 51% off, mostly too high, which misses, and is no better than guessing one value for all (rev-vdW-DF2 was 50% off, and misses). The worst was four times too high, in a perfect layer that left its fragments no free site, and 3 more layers gave no value. The 10 chances that a precursor reacts at a collision were 4.2 decades off, too high in 8, which misses, and is no better than guessing one value for all (rev-vdW-DF2 was 4.0 decades off, too high in 8, and misses). About half of those references are our estimates from the dose that saturates a face, whereas the calculation is for its best site. The 12 chances that H₂ or CH₄ reacts at a collision with a metal were 1.6 decades off, too high in 12, which passes (rev-vdW-DF2 was 1.0 decades off, too high in 10, and passes). The 43 full layers' densities were 27% off, which misses. On metals the outcome was right for 42 of 43 molecules that react on heating, and 18 of 27 that leave whole, which misses. Another 5 of its slowest cases hadn't ended. No rate was checked for a precursor of Mo, Ru or Hf, on a native oxide, or for any precursor on a layer. These are calculated steps on ideal slabs, and no forecast of whether or where a film grows, even where the methods agree. A rule that we built on such steps called 22 of 50 published cases of selective deposition rightly (44%), where always saying “no selectivity” gets 25."}], "members": [{"member": "Cu₂O(100) with 5.6 bridging OH per nm² (a model of copper's native oxide)", "note": "BuSH + OH* → C₄H₉S* + H₂O, up to 5.6 per nm².", "r²SCAN+rVV10": -1.26, "rev-vdW-DF2": -1.15, "optB88-vdW": -1.21, "HSE06-D3(BJ)": -1.46}, {"member": "GaN(0001), with OH on three in four of the top Ga atoms and H₂O on the rest", "note": "BuSH + OH* → C₄H₉S* + H₂O, up to 2.9 per nm². Its own record lists a doubt.", "r²SCAN+rVV10": -0.27, "rev-vdW-DF2": -0.26, "optB88-vdW": -0.33, "HSE06-D3(BJ)": -0.47, "ωB97M-V": -0.27}, {"member": "Mo(110), with half a layer of O in threefold hollows (2×1)", "note": "BuSH → C₄H₉S* + ½ H₂ (scission of its S–H bond on the face's metal atoms), up to 5.0 per nm².", "r²SCAN+rVV10": -2.23, "rev-vdW-DF2": -2.04, "optB88-vdW": -2.07}, {"member": "Ru(0001), with a full layer of H in fcc hollows", "note": "BuSH → C₄H₉S* + ½ H₂ (scission of its S–H bond), up to 4.4 per nm². Its own record lists a doubt.", "r²SCAN+rVV10": -0.57, "rev-vdW-DF2": -0.47, "optB88-vdW": -0.48, "RPBE": 0.62}, {"member": "Ru(0001), with a quarter layer of O in hcp hollows (2×2)", "note": "BuSH → C₄H₉S* + ½ H₂ (scission of its S–H bond on the face's metal atoms), up to 5.7 per nm².", "r²SCAN+rVV10": -2.21, "rev-vdW-DF2": -1.95, "optB88-vdW": -1.94, "RPBE": -0.53}, {"member": "Si(100)-(2×1), with one Cl on each dimer atom", "note": "BuSH + Cl* → C₄H₉S* + HCl, up to 6.8 per nm². Its own record lists a doubt.", "r²SCAN+rVV10": 0.08, "rev-vdW-DF2": 0.07, "optB88-vdW": 0.0, "HSE06-D3(BJ)": 0.01, "ωB97M-V": 0.06}, {"member": "Si(100)-(2×1), with one NH₂ and one H on each dimer, and every NH₂ on the same side of the row", "note": "BuSH + NH₂* → C₄H₉S* + NH₃, up to 3.4 per nm². Its own record lists a doubt.", "r²SCAN+rVV10": -0.64, "rev-vdW-DF2": -0.66, "optB88-vdW": -0.74, "HSE06-D3(BJ)": -0.77, "ωB97M-V": -0.68}, {"member": "Si(100)-(2×1), with one OH and one H on each dimer, and every OH on the same side of the row", "note": "BuSH + OH* → C₄H₉S* + H₂O, up to 3.4 per nm². Its own record lists a doubt.", "r²SCAN+rVV10": -0.21, "rev-vdW-DF2": -0.25, "optB88-vdW": -0.3, "HSE06-D3(BJ)": -0.4, "ωB97M-V": -0.24}, {"member": "Si₀.₅Ge₀.₅(100), with OH on each dimer's Si and H on its Ge, on alternate sides of the row", "note": "BuSH → C₄H₉S* + H*, up to 1.6 per nm². Each opens a bond of the face's. Its own record lists a doubt.", "r²SCAN+rVV10": -0.94, "rev-vdW-DF2": -0.81, "optB88-vdW": -0.99, "HSE06-D3(BJ)": -0.98, "ωB97M-V": -1.07}, {"member": "W(110), with half a layer of O in threefold hollows (2×1)", "note": "BuSH → C₄H₉S* + ½ H₂ (scission of its S–H bond on the face's metal atoms), up to 5.3 per nm².", "r²SCAN+rVV10": -2.25, "rev-vdW-DF2": -2.02, "optB88-vdW": -2.05, "RPBE": -0.77}, {"member": "a disordered RuO₂ layer on Ru(0001), with 3.8 OH per nm² (a model of ruthenium's native oxide)", "note": "BuSH + OH* → C₄H₉S* + H₂O, up to 3.8 per nm². Its own record lists a doubt.", "r²SCAN+rVV10": -1.6, "rev-vdW-DF2": -1.51, "optB88-vdW": -1.59, "RPBE": -0.68}, {"member": "aminated monoclinic HfO₂(001), with 3.8 bridging NH₂ and 3.8 bridging OH per nm²", "note": "BuSH + NH₂* → C₄H₉S* + NH₃, up to 3.8 per nm².", "r²SCAN+rVV10": -0.26, "rev-vdW-DF2": -0.2, "optB88-vdW": -0.31, "HSE06-D3(BJ)": -0.44, "ωB97M-V": -0.27}, {"member": "amorphous HfO₂ with 6.7 F per nm²", "note": "BuSH + F* → C₄H₉S* + HF, up to 4.2 per nm². Its own record lists a doubt.", "r²SCAN+rVV10": 0.01, "rev-vdW-DF2": 0.11, "optB88-vdW": -0.01, "HSE06-D3(BJ)": -0.28, "ωB97M-V": 0.0}, {"member": "amorphous HfO₂ with 6.7 OH per nm²", "note": "BuSH + OH* → C₄H₉S* + H₂O, up to 3.3 per nm².", "r²SCAN+rVV10": -0.2, "rev-vdW-DF2": -0.12, "optB88-vdW": -0.24, "HSE06-D3(BJ)": -0.45, "ωB97M-V": -0.24}, {"member": "amorphous InGaZnO₄ with 6.9 OH per nm²", "note": "BuSH + OH* → C₄H₉S* + H₂O, up to 5.2 per nm².", "r²SCAN+rVV10": -0.8, "rev-vdW-DF2": -0.75, "optB88-vdW": -0.9, "HSE06-D3(BJ)": -0.96}, {"member": "amorphous MoO₃ with 4.1 OH per nm² (a model of molybdenum's native oxide)", "note": "BuSH + OH* → C₄H₉S* + H₂O, up to 4.1 per nm². Its own record lists a doubt.", "r²SCAN+rVV10": -0.06, "rev-vdW-DF2": -0.07, "optB88-vdW": -0.16, "HSE06-D3(BJ)": -0.28}, {"member": "amorphous SiO₂ with 4.1 OH per nm²", "note": "BuSH + OH* → C₄H₉S* + H₂O, up to 3.4 per nm². Its own record lists a doubt.", "r²SCAN+rVV10": 0.24, "rev-vdW-DF2": 0.19, "optB88-vdW": 0.06, "HSE06-D3(BJ)": 0.06, "ωB97M-V": 0.2}, {"member": "amorphous Si₂N₂O with 1.7 NH₂, 3.4 OH and 3.4 NH per nm²", "note": "BuSH + NH₂* → C₄H₉S* + NH₃, up to 1.7 per nm². Its own record lists a doubt.", "r²SCAN+rVV10": -0.38, "rev-vdW-DF2": -0.35, "optB88-vdW": -0.48, "HSE06-D3(BJ)": -0.49, "ωB97M-V": -0.4}, {"member": "amorphous Si₃N₄ with 4.3 F and 4.3 NH per nm²", "note": "BuSH → C₄H₉S* + H*, up to 1.7 per nm². Each opens a bond of the face's. Its own record lists a doubt.", "r²SCAN+rVV10": -1.67, "rev-vdW-DF2": -1.41, "optB88-vdW": -1.62, "HSE06-D3(BJ)": -1.76, "ωB97M-V": -1.66}, {"member": "amorphous Ta₂O₅ with 4.7 OH per nm²", "note": "BuSH + OH* → C₄H₉S* + H₂O, up to 3.1 per nm². Its own record lists a doubt.", "r²SCAN+rVV10": -0.2, "rev-vdW-DF2": -0.18, "optB88-vdW": -0.34, "HSE06-D3(BJ)": -0.5, "ωB97M-V": -0.22}, {"member": "amorphous TiO₂ with 4.1 OH per nm²", "note": "BuSH + OH* → C₄H₉S* + H₂O, up to 2.7 per nm². Its own record lists a doubt.", "r²SCAN+rVV10": -0.16, "rev-vdW-DF2": -0.13, "optB88-vdW": -0.3, "HSE06-D3(BJ)": -0.4, "ωB97M-V": -0.14}, {"member": "amorphous WO₃ with 4.1 OH per nm² (a model of tungsten's native oxide)", "note": "BuSH + OH* → C₄H₉S* + H₂O, up to 4.1 per nm². Its own record lists a doubt.", "r²SCAN+rVV10": -0.11, "rev-vdW-DF2": -0.1, "optB88-vdW": -0.24, "HSE06-D3(BJ)": -0.34, "ωB97M-V": -0.11}, {"member": "bare C54-TiSi₂(001)", "note": "BuSH → C₄H₉S* + H*, up to 5.1 per nm².", "r²SCAN+rVV10": -2.12, "rev-vdW-DF2": -2.06, "optB88-vdW": -2.1, "RPBE": -0.91}, {"member": "bare Co(0001)", "note": "BuSH → C₄H₉S* + ½ H₂ (scission of its S–H bond), up to 6.1 per nm².", "r²SCAN+rVV10": -2.1, "rev-vdW-DF2": -1.96, "optB88-vdW": -1.96, "RPBE": -0.8}, {"member": "bare CoSi₂(111), ending in a Si–Co–Si trilayer", "note": "BuSH → C₄H₉S* + H*, up to 3.6 per nm².", "r²SCAN+rVV10": -2.46, "rev-vdW-DF2": -2.06, "optB88-vdW": -2.02, "RPBE": -1.09}, {"member": "bare Cu(100)", "note": "BuSH → C₄H₉S* + ½ H₂ (scission of its S–H bond), up to 5.9 per nm².", "r²SCAN+rVV10": -2.09, "rev-vdW-DF2": -1.68, "optB88-vdW": -1.7, "RPBE": -0.62}, {"member": "bare Cu(110)", "note": "BuSH → C₄H₉S* + ½ H₂ (scission of its S–H bond), up to 5.6 per nm².", "r²SCAN+rVV10": -2.01, "rev-vdW-DF2": -1.66, "optB88-vdW": -1.75, "RPBE": -0.55}, {"member": "bare Cu(111)", "note": "BuSH → C₄H₉S* + ½ H₂ (scission of its S–H bond), up to 6.1 per nm².", "r²SCAN+rVV10": -1.59, "rev-vdW-DF2": -1.2, "optB88-vdW": -1.23, "RPBE": -0.04}, {"member": "bare Ir(111)", "note": "BuSH → C₄H₉S* + ½ H₂ (scission of its S–H bond), up to 5.7 per nm².", "r²SCAN+rVV10": -2.4, "rev-vdW-DF2": -2.02, "optB88-vdW": -1.95, "RPBE": -0.77}, {"member": "bare Mo(110)", "note": "BuSH → C₄H₉S* + ½ H₂ (scission of its S–H bond), up to 5.9 per nm².", "r²SCAN+rVV10": -3.02, "rev-vdW-DF2": -2.81, "optB88-vdW": -2.8, "RPBE": -1.73}, {"member": "bare NiAl(110)", "note": "BuSH → C₄H₉S* + ½ H₂ (scission of its S–H bond), up to 6.5 per nm².", "r²SCAN+rVV10": -1.53, "rev-vdW-DF2": -1.3, "optB88-vdW": -1.29, "RPBE": -0.28}, {"member": "bare NiSi(010), in the setting Pnma, whose b is the shortest axis", "note": "BuSH → C₄H₉S* + H*, up to 4.4 per nm².", "r²SCAN+rVV10": -2.58, "rev-vdW-DF2": -2.29, "optB88-vdW": -2.4, "RPBE": -1.03}, {"member": "bare Pt(111)", "note": "BuSH → C₄H₉S* + ½ H₂ (scission of its S–H bond), up to 5.4 per nm².", "r²SCAN+rVV10": -2.19, "rev-vdW-DF2": -1.86, "optB88-vdW": -1.87, "RPBE": -0.56}, {"member": "bare Rh(111)", "note": "BuSH → C₄H₉S* + ½ H₂ (scission of its S–H bond), up to 7.0 per nm².", "r²SCAN+rVV10": -2.44, "rev-vdW-DF2": -2.2, "optB88-vdW": -2.16, "RPBE": -1.01}, {"member": "bare Ru(0001)", "note": "BuSH → C₄H₉S* + ½ H₂ (scission of its S–H bond), up to 5.7 per nm².", "r²SCAN+rVV10": -2.93, "rev-vdW-DF2": -2.64, "RPBE": -1.4}, {"member": "bare Ru(10-10)", "note": "BuSH → C₄H₉S* + ½ H₂ (scission of its S–H bond), up to 6.5 per nm². Its own record lists a doubt.", "r²SCAN+rVV10": -2.8, "optB88-vdW": -2.61, "RPBE": -1.19}, {"member": "bare Ta(110)", "note": "BuSH → C₄H₉S* + ½ H₂ (scission of its S–H bond), up to 5.7 per nm².", "r²SCAN+rVV10": -3.69, "rev-vdW-DF2": -3.24, "optB88-vdW": -3.21, "RPBE": -2.25}, {"member": "bare TiC(100)", "note": "BuSH → C₄H₉S* + H*, up to 2.5 per nm².", "r²SCAN+rVV10": -1.64, "rev-vdW-DF2": -1.45, "optB88-vdW": -1.45, "RPBE": -0.17}, {"member": "bare TiN(100)", "note": "BuSH → C₄H₉S* + ½ H₂ (scission of its S–H bond on the face's metal atoms), up to 5.6 per nm². Its own record lists a doubt.", "r²SCAN+rVV10": -1.57, "rev-vdW-DF2": -1.33, "optB88-vdW": -1.49, "RPBE": -0.22}, {"member": "bare W(110)", "note": "BuSH → C₄H₉S* + ½ H₂ (scission of its S–H bond), up to 6.1 per nm².", "r²SCAN+rVV10": -2.84, "rev-vdW-DF2": -2.58, "optB88-vdW": -2.56, "RPBE": -1.47}, {"member": "bare amorphous HfO₂", "note": "BuSH → C₄H₉S* + H*, up to 0.8 per nm². Its own record lists a doubt.", "r²SCAN+rVV10": -2.28, "rev-vdW-DF2": -1.95, "optB88-vdW": -2.11, "HSE06-D3(BJ)": -2.47, "ωB97M-V": -2.32}, {"member": "bare cubic TaN(100), distorted", "note": "BuSH → C₄H₉S* + ½ H₂ (scission of its S–H bond on the face's metal atoms), up to 5.2 per nm². Its own record lists a doubt. Our TaN(100) has only three planes, which may be too few. ", "r²SCAN+rVV10": -2.35, "rev-vdW-DF2": -2.06, "optB88-vdW": -2.18, "RPBE": -0.9}, {"member": "dried amorphous SiO₂, with strained, exposed Si and 1.4 free OH per nm²", "note": "BuSH → C₄H₉S* + H*, up to 0.7 per nm². Each opens a bond of the face's. Its own record lists a doubt.", "r²SCAN+rVV10": -2.75, "rev-vdW-DF2": -2.45, "optB88-vdW": -2.73, "HSE06-D3(BJ)": -2.92, "ωB97M-V": -2.71}, {"member": "hydroxylated hexagonal La₂O₃(0001), with 10.0 OH per nm²", "note": "BuSH + OH* → C₄H₉S* + H₂O, up to 5.8 per nm².", "r²SCAN+rVV10": -0.49, "rev-vdW-DF2": -0.37, "optB88-vdW": -0.43, "HSE06-D3(BJ)": -0.83, "ωB97M-V": -0.54}, {"member": "hydroxylated monoclinic HfO₂(-111), with 2.3 terminal OH and 2.3 bridging OH per nm²", "note": "BuSH + OH* → C₄H₉S* + H₂O, up to 3.8 per nm². Its own record lists a doubt.", "r²SCAN+rVV10": -0.35, "rev-vdW-DF2": -0.24, "optB88-vdW": -0.33, "HSE06-D3(BJ)": -0.62, "ωB97M-V": -0.41}, {"member": "hydroxylated monoclinic ZrO₂(-111), with 4.5 bridging OH per nm²", "note": "BuSH + OH* → C₄H₉S* + H₂O, up to 3.0 per nm².", "r²SCAN+rVV10": -0.37, "rev-vdW-DF2": -0.32, "optB88-vdW": -0.41, "HSE06-D3(BJ)": -0.7, "ωB97M-V": -0.4}, {"member": "hydroxylated rutile SnO₂(110), with 4.7 terminal OH and 4.7 bridging OH per nm²", "note": "BuSH + OH* → C₄H₉S* + H₂O, up to 3.1 per nm². Its own record lists a doubt.", "r²SCAN+rVV10": -0.26, "rev-vdW-DF2": -0.27, "optB88-vdW": -0.37, "HSE06-D3(BJ)": -0.49}, {"member": "wurtzite CoO(0001) with 5.7 bridging OH per nm² (a model of cobalt's native oxide)", "note": "BuSH + OH* → C₄H₉S* + H₂O, up to 5.7 per nm². On the cobalt oxide, rev-vdW-DF2 and optB88-vdW nearly close the slab's gap (to 0.1 and 0.2 eV, against 0.9 in r²SCAN+rVV10 and 2.6 in HSE06-D3(BJ)), so their values there deserve less trust. For two layers' loss by heat they put the products 0.4 to 1.1 eV (18 to 36%) below r²SCAN+rVV10's, where HSE06-D3(BJ) put them 0.3 eV above.", "r²SCAN+rVV10": -0.87, "rev-vdW-DF2": -0.94, "optB88-vdW": -1.01, "HSE06-D3(BJ)": -0.94}, {"member": "α-cristobalite SiO₂(101) with 4.9 NH₂ per nm²", "note": "BuSH + NH₂* → C₄H₉S* + NH₃, up to 4.9 per nm². Its own record lists a doubt.", "r²SCAN+rVV10": -0.2, "rev-vdW-DF2": -0.19, "optB88-vdW": -0.32, "HSE06-D3(BJ)": -0.3, "ωB97M-V": -0.21}]}, {"quantity": "the mean energy of adding a molecule, up to the full layer, in eV", "methods_and_checks": [{"for": ["Cu₂O(100) with 5.6 bridging OH per nm² (a model of copper's native oxide)", "GaN(0001), with OH on three in four of the top Ga atoms and H₂O on the rest", "Si(100)-(2×1), with one Cl on each dimer atom", "Si(100)-(2×1), with one NH₂ and one H on each dimer, and every NH₂ on the same side of the row", "Si(100)-(2×1), with one OH and one H on each dimer, and every OH on the same side of the row", "Si₀.₅Ge₀.₅(100), with OH on each dimer's Si and H on its Ge, on alternate sides of the row", "aminated monoclinic HfO₂(001), with 3.8 bridging NH₂ and 3.8 bridging OH per nm²", "amorphous HfO₂ with 6.7 F per nm²", "amorphous HfO₂ with 6.7 OH per nm²", "amorphous InGaZnO₄ with 6.9 OH per nm²", "amorphous MoO₃ with 4.1 OH per nm² (a model of molybdenum's native oxide)", "amorphous SiO₂ with 4.1 OH per nm²", "amorphous Si₂N₂O with 1.7 NH₂, 3.4 OH and 3.4 NH per nm²", "amorphous Si₃N₄ with 4.3 F and 4.3 NH per nm²", "amorphous Si₃N₄ with 4.3 NH₂ and 4.3 NH per nm²", "amorphous Ta₂O₅ with 4.7 OH per nm²", "amorphous TiO₂ with 4.1 OH per nm²", "amorphous WO₃ with 4.1 OH per nm² (a model of tungsten's native oxide)", "bare amorphous HfO₂", "dried amorphous SiO₂, with strained, exposed Si and 1.4 free OH per nm²", "hydroxylated hexagonal La₂O₃(0001), with 10.0 OH per nm²", "hydroxylated monoclinic HfO₂(-111), with 2.3 terminal OH and 2.3 bridging OH per nm²", "hydroxylated monoclinic ZrO₂(-111), with 4.5 bridging OH per nm²", "hydroxylated rutile SnO₂(110), with 4.7 terminal OH and 4.7 bridging OH per nm²", "hydroxylated wurtzite ZnO(0001), with 5.6 bridging OH per nm²", "wurtzite CoO(0001) with 5.7 bridging OH per nm² (a model of cobalt's native oxide)", "α-cristobalite SiO₂(101) with 4.9 NH₂ per nm²"], "about": "Plane-wave PAW DFT on slabs in the DFT code, with no zero-point terms. Learned potentials proposed the packings, r²SCAN+rVV10 relaxed them, and any other method is a single point on those. Each energy is that of its own equation, and the full layer is by our own criterion. A lower packing may exist. This method's transition states missed our check against measurements: r²SCAN+rVV10 put 18 of 19, mostly of small molecules on silicon and metals, lower against the gas than experiments do, and was off by 0.38 eV on average (76% of their mean size, or 3.7 decades in a rate at 250 °C), and rev-vdW-DF2 by 0.30 eV (59%). A second check judged r²SCAN+rVV10's mean errors by pass marks that we fixed beforehand. Its measurements are mostly of small molecules, and its desorptions mostly of weakly bound ones, near 200 K. The 55 free-energy barriers to desorption from metals were 22% off, mostly too high, which passes, but is no better than guessing one value for all (rev-vdW-DF2 was 30% off, mostly too low, and misses). Without Au and Ag r²SCAN+rVV10's error is 32%, which would miss. The 31 on bare oxides and graphite were 18% off, which passes (rev-vdW-DF2 was 29% off, and misses). The 20 prefactors of desorption were 1.5 decades off, mostly too high, which only just passes, but is no better than guessing one value for all. The 16 free-energy barriers to a first reaction on metals were 26% off, mostly too low, which misses (rev-vdW-DF2 was 26% off, mostly too low, and misses). The 14 free-energy barriers to a layer's decomposition on metals were 51% off, mostly too high, which misses, and is no better than guessing one value for all (rev-vdW-DF2 was 50% off, and misses). The worst was four times too high, in a perfect layer that left its fragments no free site, and 3 more layers gave no value. The 10 chances that a precursor reacts at a collision were 4.2 decades off, too high in 8, which misses, and is no better than guessing one value for all (rev-vdW-DF2 was 4.0 decades off, too high in 8, and misses). About half of those references are our estimates from the dose that saturates a face, whereas the calculation is for its best site. The 12 chances that H₂ or CH₄ reacts at a collision with a metal were 1.6 decades off, too high in 12, which passes (rev-vdW-DF2 was 1.0 decades off, too high in 10, and passes). The 43 full layers' densities were 27% off, which misses. On metals the outcome was right for 42 of 43 molecules that react on heating, and 18 of 27 that leave whole, which misses. Another 5 of its slowest cases hadn't ended. No rate was checked for a precursor of Mo, Ru or Hf, on a native oxide, or for any precursor on a layer. These are calculated steps on ideal slabs, and no forecast of whether or where a film grows, even where the methods agree. A rule that we built on such steps called 22 of 50 published cases of selective deposition rightly (44%), where always saying “no selectivity” gets 25."}, {"for": ["Mo(110), with half a layer of O in threefold hollows (2×1)", "Ru(0001), with a full layer of H in fcc hollows", "Ru(0001), with a quarter layer of O in hcp hollows (2×2)", "W(110), with half a layer of O in threefold hollows (2×1)", "a disordered RuO₂ layer on Ru(0001), with 3.8 OH per nm² (a model of ruthenium's native oxide)", "bare C54-TiSi₂(001)", "bare CoSi₂(111), ending in a Si–Co–Si trilayer", "bare Cu(100)", "bare Cu(110)", "bare Cu(111)", "bare Ir(111)", "bare Mo(110)", "bare NiAl(110)", "bare NiSi(010), in the setting Pnma, whose b is the shortest axis", "bare Pt(111)", "bare Rh(111)", "bare Ru(0001)", "bare Ru(10-10)", "bare Ta(110)", "bare TiC(100)", "bare TiN(100)", "bare W(110)", "bare cubic TaN(100), distorted"], "about": "Plane-wave PAW DFT on slabs in the DFT code, with no zero-point terms. Learned potentials proposed the packings, r²SCAN+rVV10 relaxed them, and any other method is a single point on those. Each energy is that of its own equation, and the full layer is by our own criterion. A lower packing may exist. This method's transition states missed our check against measurements: r²SCAN+rVV10 put 18 of 19, mostly of small molecules on silicon and metals, lower against the gas than experiments do, and was off by 0.38 eV on average (76% of their mean size, or 3.7 decades in a rate at 250 °C), and rev-vdW-DF2 by 0.30 eV (59%). A second check judged r²SCAN+rVV10's mean errors by pass marks that we fixed beforehand. Its measurements are mostly of small molecules, and its desorptions mostly of weakly bound ones, near 200 K. The 55 free-energy barriers to desorption from metals were 22% off, mostly too high, which passes, but is no better than guessing one value for all (rev-vdW-DF2 was 30% off, mostly too low, and misses). Without Au and Ag r²SCAN+rVV10's error is 32%, which would miss. The 31 on bare oxides and graphite were 18% off, which passes (rev-vdW-DF2 was 29% off, and misses). The 20 prefactors of desorption were 1.5 decades off, mostly too high, which only just passes, but is no better than guessing one value for all. The 16 free-energy barriers to a first reaction on metals were 26% off, mostly too low, which misses (rev-vdW-DF2 was 26% off, mostly too low, and misses). The 14 free-energy barriers to a layer's decomposition on metals were 51% off, mostly too high, which misses, and is no better than guessing one value for all (rev-vdW-DF2 was 50% off, and misses). The worst was four times too high, in a perfect layer that left its fragments no free site, and 3 more layers gave no value. The 10 chances that a precursor reacts at a collision were 4.2 decades off, too high in 8, which misses, and is no better than guessing one value for all (rev-vdW-DF2 was 4.0 decades off, too high in 8, and misses). About half of those references are our estimates from the dose that saturates a face, whereas the calculation is for its best site. The 12 chances that H₂ or CH₄ reacts at a collision with a metal were 1.6 decades off, too high in 12, which passes (rev-vdW-DF2 was 1.0 decades off, too high in 10, and passes). The 43 full layers' densities were 27% off, which misses. On metals the outcome was right for 42 of 43 molecules that react on heating, and 18 of 27 that leave whole, which misses. Another 5 of its slowest cases hadn't ended. No rate was checked for a precursor of Mo, Ru or Hf, on a native oxide, or for any precursor on a layer. The agreement is also counted without RPBE, for lack of a dispersion term. These are calculated steps on ideal slabs, and no forecast of whether or where a film grows, even where the methods agree. A rule that we built on such steps called 22 of 50 published cases of selective deposition rightly (44%), where always saying “no selectivity” gets 25."}, {"for": ["bare Co(0001)"], "about": "Plane-wave PAW DFT on slabs in the DFT code, with no zero-point terms. Learned potentials proposed the packings, r²SCAN+rVV10 relaxed them, and any other method is a single point on those. Each energy is that of its own equation, and the full layer is by our own criterion. A lower packing may exist. This method's transition states missed our check against measurements: r²SCAN+rVV10 put 18 of 19, mostly of small molecules on silicon and metals, lower against the gas than experiments do, and was off by 0.38 eV on average (76% of their mean size, or 3.7 decades in a rate at 250 °C), and rev-vdW-DF2 by 0.30 eV (59%). A second check judged r²SCAN+rVV10's mean errors by pass marks that we fixed beforehand. Its measurements are mostly of small molecules, and its desorptions mostly of weakly bound ones, near 200 K. The 55 free-energy barriers to desorption from metals were 22% off, mostly too high, which passes, but is no better than guessing one value for all (rev-vdW-DF2 was 30% off, mostly too low, and misses). Without Au and Ag r²SCAN+rVV10's error is 32%, which would miss. The 31 on bare oxides and graphite were 18% off, which passes (rev-vdW-DF2 was 29% off, and misses). The 20 prefactors of desorption were 1.5 decades off, mostly too high, which only just passes, but is no better than guessing one value for all. The 16 free-energy barriers to a first reaction on metals were 26% off, mostly too low, which misses (rev-vdW-DF2 was 26% off, mostly too low, and misses). The 14 free-energy barriers to a layer's decomposition on metals were 51% off, mostly too high, which misses, and is no better than guessing one value for all (rev-vdW-DF2 was 50% off, and misses). The worst was four times too high, in a perfect layer that left its fragments no free site, and 3 more layers gave no value. The 10 chances that a precursor reacts at a collision were 4.2 decades off, too high in 8, which misses, and is no better than guessing one value for all (rev-vdW-DF2 was 4.0 decades off, too high in 8, and misses). About half of those references are our estimates from the dose that saturates a face, whereas the calculation is for its best site. The 12 chances that H₂ or CH₄ reacts at a collision with a metal were 1.6 decades off, too high in 12, which passes (rev-vdW-DF2 was 1.0 decades off, too high in 10, and passes). The 43 full layers' densities were 27% off, which misses. On metals the outcome was right for 42 of 43 molecules that react on heating, and 18 of 27 that leave whole, which misses. Another 5 of its slowest cases hadn't ended. No rate was checked for a precursor of Mo, Ru or Hf, on a native oxide, or for any precursor on a layer. These are calculated steps on ideal slabs, and no forecast of whether or where a film grows, even where the methods agree. A rule that we built on such steps called 22 of 50 published cases of selective deposition rightly (44%), where always saying “no selectivity” gets 25."}], "members": [{"member": "Cu₂O(100) with 5.6 bridging OH per nm² (a model of copper's native oxide)", "note": "BuSH + OH* → C₄H₉S* + H₂O, up to 5.6 per nm².", "r²SCAN+rVV10": -1.31, "rev-vdW-DF2": -1.25, "optB88-vdW": -1.36, "HSE06-D3(BJ)": -1.57}, {"member": "GaN(0001), with OH on three in four of the top Ga atoms and H₂O on the rest", "note": "BuSH + OH* → C₄H₉S* + H₂O, up to 2.9 per nm². Its own record lists a doubt.", "r²SCAN+rVV10": -0.07, "rev-vdW-DF2": -0.07, "optB88-vdW": -0.15, "HSE06-D3(BJ)": -0.28, "ωB97M-V": -0.1}, {"member": "Mo(110), with half a layer of O in threefold hollows (2×1)", "note": "BuSH → C₄H₉S* + ½ H₂ (scission of its S–H bond on the face's metal atoms), up to 5.0 per nm².", "r²SCAN+rVV10": -1.79, "rev-vdW-DF2": -1.67, "optB88-vdW": -1.75, "RPBE": -0.28}, {"member": "Ru(0001), with a full layer of H in fcc hollows", "note": "BuSH → C₄H₉S* + ½ H₂ (scission of its S–H bond), up to 4.4 per nm². Its own record lists a doubt.", "r²SCAN+rVV10": -0.79, "rev-vdW-DF2": -0.69, "optB88-vdW": -0.78, "RPBE": 0.64}, {"member": "Ru(0001), with a quarter layer of O in hcp hollows (2×2)", "note": "BuSH → C₄H₉S* + ½ H₂ (scission of its S–H bond on the face's metal atoms), up to 5.7 per nm².", "r²SCAN+rVV10": -1.79, "rev-vdW-DF2": -1.63, "optB88-vdW": -1.71}, {"member": "Si(100)-(2×1), with one Cl on each dimer atom", "note": "BuSH + Cl* → C₄H₉S* + HCl, up to 6.8 per nm². Its own record lists a doubt.", "r²SCAN+rVV10": 0.16, "rev-vdW-DF2": 0.16, "optB88-vdW": 0.04, "HSE06-D3(BJ)": 0.1, "ωB97M-V": 0.09}, {"member": "Si(100)-(2×1), with one NH₂ and one H on each dimer, and every NH₂ on the same side of the row", "note": "BuSH + NH₂* → C₄H₉S* + NH₃, up to 3.4 per nm². Its own record lists a doubt.", "r²SCAN+rVV10": -0.59, "rev-vdW-DF2": -0.59, "optB88-vdW": -0.7, "HSE06-D3(BJ)": -0.71, "ωB97M-V": -0.65}, {"member": "Si(100)-(2×1), with one OH and one H on each dimer, and every OH on the same side of the row", "note": "BuSH + OH* → C₄H₉S* + H₂O, up to 3.4 per nm². Its own record lists a doubt.", "r²SCAN+rVV10": -0.15, "rev-vdW-DF2": -0.19, "optB88-vdW": -0.28, "HSE06-D3(BJ)": -0.34, "ωB97M-V": -0.23}, {"member": "Si₀.₅Ge₀.₅(100), with OH on each dimer's Si and H on its Ge, on alternate sides of the row", "note": "BuSH → C₄H₉S* + H*, up to 1.6 per nm². Each opens a bond of the face's. Its own record lists a doubt.", "r²SCAN+rVV10": -0.96, "rev-vdW-DF2": -0.83, "optB88-vdW": -1.03, "HSE06-D3(BJ)": -1.01, "ωB97M-V": -1.1}, {"member": "W(110), with half a layer of O in threefold hollows (2×1)", "note": "BuSH → C₄H₉S* + ½ H₂ (scission of its S–H bond on the face's metal atoms), up to 5.3 per nm².", "r²SCAN+rVV10": -1.84, "rev-vdW-DF2": -1.69, "optB88-vdW": -1.78, "RPBE": -0.23}, {"member": "a disordered RuO₂ layer on Ru(0001), with 3.8 OH per nm² (a model of ruthenium's native oxide)", "note": "BuSH + OH* → C₄H₉S* + H₂O, up to 3.8 per nm². Its own record lists a doubt.", "r²SCAN+rVV10": -1.26, "rev-vdW-DF2": -1.22, "optB88-vdW": -1.31, "RPBE": -0.37}, {"member": "aminated monoclinic HfO₂(001), with 3.8 bridging NH₂ and 3.8 bridging OH per nm²", "note": "BuSH + NH₂* → C₄H₉S* + NH₃, up to 3.8 per nm².", "r²SCAN+rVV10": -0.38, "rev-vdW-DF2": -0.35, "optB88-vdW": -0.48, "HSE06-D3(BJ)": -0.58, "ωB97M-V": -0.43}, {"member": "amorphous HfO₂ with 6.7 F per nm²", "note": "BuSH + F* → C₄H₉S* + HF, up to 4.2 per nm². Its own record lists a doubt.", "r²SCAN+rVV10": 0.39, "rev-vdW-DF2": 0.38, "optB88-vdW": 0.26, "HSE06-D3(BJ)": 0.07, "ωB97M-V": 0.3}, {"member": "amorphous HfO₂ with 6.7 OH per nm²", "note": "BuSH + OH* → C₄H₉S* + H₂O, up to 3.3 per nm².", "r²SCAN+rVV10": -0.12, "rev-vdW-DF2": -0.11, "optB88-vdW": -0.24, "HSE06-D3(BJ)": -0.39, "ωB97M-V": -0.18}, {"member": "amorphous InGaZnO₄ with 6.9 OH per nm²", "note": "BuSH + OH* → C₄H₉S* + H₂O, up to 5.2 per nm².", "r²SCAN+rVV10": -0.48, "rev-vdW-DF2": -0.49, "optB88-vdW": -0.62, "HSE06-D3(BJ)": -0.67}, {"member": "amorphous MoO₃ with 4.1 OH per nm² (a model of molybdenum's native oxide)", "note": "BuSH + OH* → C₄H₉S* + H₂O, up to 4.1 per nm². Its own record lists a doubt.", "r²SCAN+rVV10": -0.12, "rev-vdW-DF2": -0.15, "optB88-vdW": -0.29, "HSE06-D3(BJ)": -0.32}, {"member": "amorphous SiO₂ with 4.1 OH per nm²", "note": "BuSH + OH* → C₄H₉S* + H₂O, up to 3.4 per nm². Its own record lists a doubt.", "r²SCAN+rVV10": 0.38, "rev-vdW-DF2": 0.32, "optB88-vdW": 0.17, "HSE06-D3(BJ)": 0.19, "ωB97M-V": 0.29}, {"member": "amorphous Si₂N₂O with 1.7 NH₂, 3.4 OH and 3.4 NH per nm²", "note": "BuSH + NH₂* → C₄H₉S* + NH₃, up to 1.7 per nm². Its own record lists a doubt.", "r²SCAN+rVV10": -0.26, "rev-vdW-DF2": -0.25, "optB88-vdW": -0.38, "HSE06-D3(BJ)": -0.38, "ωB97M-V": -0.29}, {"member": "amorphous Si₃N₄ with 4.3 F and 4.3 NH per nm²", "note": "BuSH → C₄H₉S* + H*, up to 1.7 per nm². Each opens a bond of the face's. Its own record lists a doubt.", "r²SCAN+rVV10": -1.39, "rev-vdW-DF2": -1.23, "optB88-vdW": -1.4, "HSE06-D3(BJ)": -1.48, "ωB97M-V": -1.39}, {"member": "amorphous Ta₂O₅ with 4.7 OH per nm²", "note": "BuSH + OH* → C₄H₉S* + H₂O, up to 3.1 per nm². Its own record lists a doubt.", "r²SCAN+rVV10": -0.02, "rev-vdW-DF2": -0.04, "optB88-vdW": -0.18, "HSE06-D3(BJ)": -0.25, "ωB97M-V": -0.03}, {"member": "amorphous TiO₂ with 4.1 OH per nm²", "note": "BuSH + OH* → C₄H₉S* + H₂O, up to 2.7 per nm². Its own record lists a doubt.", "r²SCAN+rVV10": 0.05, "rev-vdW-DF2": 0.04, "optB88-vdW": -0.11, "HSE06-D3(BJ)": -0.17, "ωB97M-V": 0.07}, {"member": "amorphous WO₃ with 4.1 OH per nm² (a model of tungsten's native oxide)", "note": "BuSH + OH* → C₄H₉S* + H₂O, up to 4.1 per nm². Its own record lists a doubt.", "r²SCAN+rVV10": 0.17, "rev-vdW-DF2": 0.13, "optB88-vdW": -0.01, "HSE06-D3(BJ)": 0.02, "ωB97M-V": 0.16}, {"member": "bare C54-TiSi₂(001)", "note": "BuSH → C₄H₉S* + H*, up to 5.1 per nm².", "r²SCAN+rVV10": -1.88, "rev-vdW-DF2": -1.82, "optB88-vdW": -1.96, "RPBE": -0.41}, {"member": "bare Co(0001)", "note": "BuSH → C₄H₉S* + ½ H₂ (scission of its S–H bond), up to 6.1 per nm².", "r²SCAN+rVV10": -1.93, "rev-vdW-DF2": -1.81, "optB88-vdW": -1.91, "RPBE": -0.39}, {"member": "bare CoSi₂(111), ending in a Si–Co–Si trilayer", "note": "BuSH → C₄H₉S* + H*, up to 3.6 per nm².", "r²SCAN+rVV10": -2.25, "rev-vdW-DF2": -1.87, "optB88-vdW": -1.88, "RPBE": -0.59}, {"member": "bare Cu(100)", "note": "BuSH → C₄H₉S* + ½ H₂ (scission of its S–H bond), up to 5.9 per nm².", "r²SCAN+rVV10": -1.8, "rev-vdW-DF2": -1.49, "optB88-vdW": -1.6, "RPBE": -0.09}, {"member": "bare Cu(110)", "note": "BuSH → C₄H₉S* + ½ H₂ (scission of its S–H bond), up to 5.6 per nm².", "r²SCAN+rVV10": -1.83, "rev-vdW-DF2": -1.57, "optB88-vdW": -1.71, "RPBE": -0.25}, {"member": "bare Cu(111)", "note": "BuSH → C₄H₉S* + ½ H₂ (scission of its S–H bond), up to 6.1 per nm².", "r²SCAN+rVV10": -1.55, "rev-vdW-DF2": -1.26, "optB88-vdW": -1.38, "RPBE": 0.09}, {"member": "bare Ir(111)", "note": "BuSH → C₄H₉S* + ½ H₂ (scission of its S–H bond), up to 5.7 per nm².", "r²SCAN+rVV10": -1.83, "rev-vdW-DF2": -1.61, "optB88-vdW": -1.68, "RPBE": -0.18}, {"member": "bare Mo(110)", "note": "BuSH → C₄H₉S* + ½ H₂ (scission of its S–H bond), up to 5.9 per nm².", "r²SCAN+rVV10": -2.71, "rev-vdW-DF2": -2.52, "optB88-vdW": -2.61, "RPBE": -1.13}, {"member": "bare NiAl(110)", "note": "BuSH → C₄H₉S* + ½ H₂ (scission of its S–H bond), up to 6.5 per nm².", "r²SCAN+rVV10": -1.33, "rev-vdW-DF2": -1.16, "optB88-vdW": -1.28, "RPBE": 0.35}, {"member": "bare NiSi(010), in the setting Pnma, whose b is the shortest axis", "note": "BuSH → C₄H₉S* + H*, up to 4.4 per nm².", "r²SCAN+rVV10": -1.97, "rev-vdW-DF2": -1.75, "optB88-vdW": -1.85, "RPBE": -0.37}, {"member": "bare Pt(111)", "note": "BuSH → C₄H₉S* + ½ H₂ (scission of its S–H bond), up to 5.4 per nm².", "r²SCAN+rVV10": -1.69, "rev-vdW-DF2": -1.46, "optB88-vdW": -1.53, "RPBE": -0.06}, {"member": "bare Rh(111)", "note": "BuSH → C₄H₉S* + ½ H₂ (scission of its S–H bond), up to 7.0 per nm².", "r²SCAN+rVV10": -1.84, "rev-vdW-DF2": -1.64, "optB88-vdW": -1.72, "RPBE": 0.06}, {"member": "bare Ru(0001)", "note": "BuSH → C₄H₉S* + ½ H₂ (scission of its S–H bond), up to 5.7 per nm².", "r²SCAN+rVV10": -2.42, "rev-vdW-DF2": -2.21, "optB88-vdW": -2.25, "RPBE": -0.79}, {"member": "bare Ru(10-10)", "note": "BuSH → C₄H₉S* + ½ H₂ (scission of its S–H bond), up to 6.5 per nm². Its own record lists a doubt.", "r²SCAN+rVV10": -2.24, "rev-vdW-DF2": -2.05, "optB88-vdW": -2.09, "RPBE": -0.39}, {"member": "bare Ta(110)", "note": "BuSH → C₄H₉S* + ½ H₂ (scission of its S–H bond), up to 5.7 per nm².", "r²SCAN+rVV10": -3.02, "rev-vdW-DF2": -2.69, "optB88-vdW": -2.77, "RPBE": -1.36}, {"member": "bare TiC(100)", "note": "BuSH → C₄H₉S* + H*, up to 2.5 per nm².", "r²SCAN+rVV10": -1.45, "rev-vdW-DF2": -1.31, "optB88-vdW": -1.35, "RPBE": 0.14}, {"member": "bare TiN(100)", "note": "BuSH → C₄H₉S* + ½ H₂ (scission of its S–H bond on the face's metal atoms), up to 5.6 per nm². Its own record lists a doubt.", "r²SCAN+rVV10": -1.49, "rev-vdW-DF2": -1.32, "optB88-vdW": -1.54, "RPBE": 0.04}, {"member": "bare W(110)", "note": "BuSH → C₄H₉S* + ½ H₂ (scission of its S–H bond), up to 6.1 per nm².", "r²SCAN+rVV10": -2.59, "rev-vdW-DF2": -2.41, "optB88-vdW": -2.5, "RPBE": -1.05}, {"member": "bare amorphous HfO₂", "note": "BuSH → C₄H₉S* + H*, up to 0.8 per nm². Its own record lists a doubt.", "r²SCAN+rVV10": -2.28, "rev-vdW-DF2": -1.95, "optB88-vdW": -2.11, "HSE06-D3(BJ)": -2.47, "ωB97M-V": -2.32}, {"member": "bare cubic TaN(100), distorted", "note": "BuSH → C₄H₉S* + ½ H₂ (scission of its S–H bond on the face's metal atoms), up to 5.2 per nm². Its own record lists a doubt. Our TaN(100) has only three planes, which may be too few. ", "r²SCAN+rVV10": -2.3, "rev-vdW-DF2": -2.14, "optB88-vdW": -2.34, "RPBE": -0.82}, {"member": "dried amorphous SiO₂, with strained, exposed Si and 1.4 free OH per nm²", "note": "BuSH → C₄H₉S* + H*, up to 0.7 per nm². Each opens a bond of the face's. Its own record lists a doubt.", "r²SCAN+rVV10": -2.75, "rev-vdW-DF2": -2.45, "optB88-vdW": -2.73, "HSE06-D3(BJ)": -2.92, "ωB97M-V": -2.71}, {"member": "hydroxylated hexagonal La₂O₃(0001), with 10.0 OH per nm²", "note": "BuSH + OH* → C₄H₉S* + H₂O, up to 5.8 per nm².", "r²SCAN+rVV10": -0.12, "rev-vdW-DF2": -0.07, "optB88-vdW": -0.17, "HSE06-D3(BJ)": -0.42, "ωB97M-V": -0.19}, {"member": "hydroxylated monoclinic HfO₂(-111), with 2.3 terminal OH and 2.3 bridging OH per nm²", "note": "BuSH + OH* → C₄H₉S* + H₂O, up to 3.8 per nm². Its own record lists a doubt.", "r²SCAN+rVV10": -0.17, "rev-vdW-DF2": -0.13, "optB88-vdW": -0.23, "HSE06-D3(BJ)": -0.46, "ωB97M-V": -0.24}, {"member": "hydroxylated monoclinic ZrO₂(-111), with 4.5 bridging OH per nm²", "note": "BuSH + OH* → C₄H₉S* + H₂O, up to 3.0 per nm².", "r²SCAN+rVV10": -0.24, "rev-vdW-DF2": -0.23, "optB88-vdW": -0.34, "HSE06-D3(BJ)": -0.58, "ωB97M-V": -0.29}, {"member": "hydroxylated rutile SnO₂(110), with 4.7 terminal OH and 4.7 bridging OH per nm²", "note": "BuSH + OH* → C₄H₉S* + H₂O, up to 3.1 per nm². Its own record lists a doubt.", "r²SCAN+rVV10": -0.21, "rev-vdW-DF2": -0.22, "optB88-vdW": -0.35, "HSE06-D3(BJ)": -0.44}, {"member": "wurtzite CoO(0001) with 5.7 bridging OH per nm² (a model of cobalt's native oxide)", "note": "BuSH + OH* → C₄H₉S* + H₂O, up to 5.7 per nm². On the cobalt oxide, rev-vdW-DF2 and optB88-vdW nearly close the slab's gap (to 0.1 and 0.2 eV, against 0.9 in r²SCAN+rVV10 and 2.6 in HSE06-D3(BJ)), so their values there deserve less trust. For two layers' loss by heat they put the products 0.4 to 1.1 eV (18 to 36%) below r²SCAN+rVV10's, where HSE06-D3(BJ) put them 0.3 eV above.", "r²SCAN+rVV10": -0.83, "rev-vdW-DF2": -0.99, "optB88-vdW": -1.08, "HSE06-D3(BJ)": -0.93}, {"member": "α-cristobalite SiO₂(101) with 4.9 NH₂ per nm²", "note": "BuSH + NH₂* → C₄H₉S* + NH₃, up to 4.9 per nm². Its own record lists a doubt.", "r²SCAN+rVV10": -0.21, "rev-vdW-DF2": -0.22, "optB88-vdW": -0.37, "HSE06-D3(BJ)": -0.32, "ωB97M-V": -0.26}]}]}